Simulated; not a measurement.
{"material": "amorphous Mg₀.₇Y₀.₃O₁.₁₅ on Si", "family": "amorphous insulators on silicon, germanium and other cubic channels", "design": {"channel": "Si", "host": "Mg", "guest": "Y", "share": 0.3, "nitrogen": 0}, "what": "one cell of amorphous Mg₀.₇Y₀.₃O₁.₁₅", "formula": "Mg38Y16O62", "method": "Quenched from the melt with the learned potential PET-MAD, which also gave the vibrations, and relaxed with its cell in r²SCAN (our DFT code). The gap with vibrations is from one snapshot, so its difference from the gap at rest is noisy. A gap is at Γ. It passes over one filled level for every 20 anions, and up to as many empty ones that are spread over fewer than ten atoms. The optical permittivity is from r²SCAN in VASP.", "check_against_measurements": {"summary": "This method failed its check, against internal photoemission from one group on 12 channels and photoemission from seven groups on silicon. Between channels, a change in the insulator's conduction edge over the channel's valence edge was 0.68 eV off (root mean square), where 0.5 was allowed and predicting no change gives 0.70. A change of insulator was 0.69 eV off for electrons, against 0.64, and 0.87 for holes, against 0.92. Without silica, both were about twice as far off as predicting no change. Against internal photoemission, the conduction edges of insulators other than silica lay 0.5 eV too low on silicon, on average, and 0.5 eV too high on germanium. Barriers for holes were 0.7 eV too high on average, and Al₂O₃'s and HfO₂'s on silicon 0.9 to 2.3 eV too high. Nine of the alloy channels weren't compared, SiGe among them. The channel's gap, which the barrier for electrons subtracts, is unchecked, as are the density, the permittivity and the bonds.", "properties": {}}, "caveats": ["By our own rule, a cell is partly crystallised if its cations' strongest Bragg peak is over half a perfect crystal's. Glassy ones have 0.15 to 0.4 of it, and some lie between.", "The hybrid's gaps of these glasses can miss those of real films by about 2 eV either way. Silica's is 9.9 eV against a measured 8.9 (Afanas'ev and Stesmans, 2000)."], "quench_ps": 13.8, "partly_crystallised": false, "density_g_cm3": 3.644, "optical_permittivity_zz": 3.182, "gap_ev": {"r2scan": 3.574, "hse06": 4.541, "dielectric_dependent_pbe0": 5.857, "dielectric_dependent_pbe0_with_vibrations": 5.444}, "cations": {"Mg": {"anions_around": 4.368, "median_bond_angstrom": 2.012}, "Y": {"anions_around": 6.25, "median_bond_angstrom": 2.285}}, "largest_force_left_ev_angstrom": 0.039, "structure_from_learned_potential": {"lattice_angstrom": [[11.514, 0.0, 0.0], [0.0, 11.514, 0.0], [0.0, 0.0, 11.514]], "sites_fractional": [["O", 0.8233, 0.7945, 0.4632], ["O", 0.5464, 0.6286, 0.7474], ["O", 0.0191, 0.1371, 0.2163], ["O", 0.6054, 0.9346, 0.1697], ["O", 0.8946, 0.1445, 0.8809], ["O", 0.0476, 0.1588, 0.6983], ["Y", 0.9561, 0.9694, 0.2931], ["Mg", 0.2414, 0.401, 0.8154], ["Y", 0.2037, 0.088, 0.1944], ["Y", 0.5984, 0.0135, 0.6626], ["O", 0.7805, 0.0381, 0.2954], ["O", 0.2098, 0.748, 0.8425], ["O", 0.3524, 0.5292, 0.8718], ["O", 0.1061, 0.2545, 0.4785], ["Mg", 0.4936, 0.7629, 0.6499], ["O", 0.4266, 0.8398, 0.9951], ["Mg", 0.7477, 0.0177, 0.1212], ["Mg", 0.8428, 0.9804, 0.8557], ["Y", 0.7308, 0.6929, 0.7879], ["Y", 0.2835, 0.4311, 0.287], ["O", 0.2592, 0.5076, 0.0933], ["Mg", 0.0607, 0.5795, 0.3657], ["Y", 0.8565, 0.184, 0.6863], ["Mg", 0.3483, 0.042, 0.7142], ["Mg", 0.93, 0.5527, 0.675], ["Y", 0.5566, 0.2947, 0.4918], ["Mg", 0.4103, 0.5318, 0.712], ["O", 0.0221, 0.6712, 0.974], ["O", 0.9203, 0.0552, 0.4743], ["Mg", 0.7226, 0.2751, 0.2132], ["Mg", 0.3646, 0.6801, 0.452], ["Mg", 0.4438, 0.9484, 0.1421], ["Y", 0.3576, 0.974, 0.445], ["O", 0.7481, 0.2539, 0.5343], ["Y", 0.826, 0.4338, 0.4736], ["Y", 0.5102, 0.2606, 0.787], ["Mg", 0.0307, 0.2669, 0.3315], ["O", 0.2385, 0.5717, 0.4028], ["O", 0.9487, 0.3793, 0.0577], ["O", 0.6068, 0.2079, 0.32], ["Mg", 0.0618, 0.0877, 0.8563], ["O", 0.1644, 0.9898, 0.3666], ["Mg", 0.7199, 0.1824, 0.9366], ["O", 0.4188, 0.0562, 0.2856], ["O", 0.8602, 0.8544, 0.158], ["Mg", 0.6936, 0.7934, 0.1231], ["Y", 0.4217, 0.407, 0.034], ["O", 0.7588, 0.5439, 0.634], ["O", 0.0301, 0.7583, 0.3494], ["Mg", 0.0704, 0.3154, 0.6328], ["Mg", 0.8584, 0.7182, 0.3096], ["Mg", 0.9513, 0.5132, 0.9467], ["Mg", 0.271, 0.2588, 0.5316], ["O", 0.321, 0.6489, 0.6205], ["O", 0.8923, 0.5527, 0.3331], ["O", 0.7022, 0.2527, 0.7767], ["O", 0.5321, 0.6877, 0.4989], ["Mg", 0.7978, 0.9466, 0.5211], ["O", 0.1184, 0.178, 0.999], ["O", 0.2724, 0.0946, 0.571], ["Mg", 0.9425, 0.1982, 0.0471], ["Mg", 0.1898, 0.6016, 0.9452], ["O", 0.6621, 0.7508, 0.9586], ["O", 0.5497, 0.5507, 0.053], ["O", 0.3341, 0.8115, 0.3548], ["O", 0.0314, 0.5775, 0.5426], ["Mg", 0.8047, 0.1658, 0.4023], ["Mg", 0.7552, 0.4116, 0.7455], ["Y", 0.6083, 0.5322, 0.2511], ["O", 0.6178, 0.9496, 0.4744], ["O", 0.6846, 0.7065, 0.2691], ["O", 0.2264, 0.3921, 0.6482], ["O", 0.6429, 0.4632, 0.4301], ["Mg", 0.6012, 0.5498, 0.5756], ["O", 0.2287, 0.0277, 0.8345], ["Mg", 0.6068, 0.0316, 0.3154], ["O", 0.107, 0.4578, 0.8922], ["Mg", 0.6499, 0.7825, 0.4199], ["O", 0.4909, 0.1643, 0.6138], ["O", 0.3852, 0.8929, 0.6313], ["Mg", 0.2836, 0.1469, 0.9463], ["O", 0.998, 0.9176, 0.9034], ["O", 0.7079, 0.0061, 0.9506], ["O", 0.9164, 0.3801, 0.6648], ["Y", 0.2405, 0.8926, 0.9664], ["O", 0.7809, 0.181, 0.0932], ["Mg", 0.4392, 0.231, 0.266], ["O", 0.6069, 0.8467, 0.7483], ["O", 0.9117, 0.7132, 0.7225], ["Mg", 0.9903, 0.8205, 0.0525], ["O", 0.0863, 0.416, 0.2604], ["Mg", 0.0368, 0.7768, 0.8144], ["O", 0.1327, 0.89, 0.1368], ["O", 0.4903, 0.0631, 0.8204], ["O", 0.5846, 0.3187, 0.963], ["O", 0.7915, 0.5143, 0.8778], ["O", 0.5159, 0.4116, 0.6504], ["Mg", 0.1969, 0.5421, 0.5666], ["Mg", 0.1767, 0.8257, 0.297], ["Mg", 0.9035, 0.4355, 0.2116], ["Mg", 0.6874, 0.4531, 0.0021], ["O", 0.7899, 0.0034, 0.6842], ["Mg", 0.5695, 0.9221, 0.9084], ["O", 0.3747, 0.305, 0.4114], ["O", 0.097, 0.8541, 0.6223], ["Y", 0.1341, 0.3617, 0.0667], ["O", 0.8631, 0.3062, 0.3264], ["O", 0.4648, 0.4074, 0.2223], ["Y", 0.0941, 0.0408, 0.5547], ["Y", 0.485, 0.672, 0.9314], ["Mg", 0.2466, 0.7942, 0.6795], ["O", 0.736, 0.4367, 0.163], ["O", 0.3251, 0.0362, 0.0624], ["Mg", 0.9802, 0.7515, 0.5406], ["O", 0.2851, 0.2649, 0.1692], ["O", 0.3423, 0.2897, 0.8884]]}, "structure_after_r2scan": {"lattice_angstrom": [[11.534, 0.201, -0.211], [0.201, 11.609, 0.075], [-0.211, 0.075, 11.367]], "sites_fractional": [["O", 0.8185, 0.7962, 0.4662], ["O", 0.5507, 0.6401, 0.747], ["O", 0.0189, 0.1343, 0.2186], ["O", 0.6036, 0.9424, 0.1676], ["O", 0.8944, 0.1464, 0.885], ["O", 0.0498, 0.1549, 0.6994], ["Y", 0.9641, 0.9661, 0.2948], ["Mg", 0.242, 0.4118, 0.8125], ["Y", 0.2058, 0.0878, 0.2018], ["Y", 0.6097, 0.0327, 0.6635], ["O", 0.7764, 0.0275, 0.3143], ["O", 0.2031, 0.7418, 0.8511], ["O", 0.3635, 0.5239, 0.8654], ["O", 0.1222, 0.2382, 0.4753], ["Mg", 0.51, 0.7763, 0.6463], ["O", 0.4235, 0.8406, 0.9954], ["Mg", 0.7476, 0.0174, 0.1261], ["Mg", 0.8432, 0.9868, 0.8531], ["Y", 0.7361, 0.6946, 0.7922], ["Y", 0.2808, 0.4329, 0.2823], ["O", 0.2531, 0.5037, 0.0863], ["Mg", 0.0577, 0.5841, 0.3641], ["Y", 0.86, 0.1978, 0.6902], ["Mg", 0.3462, 0.0195, 0.7255], ["Mg", 0.9366, 0.5429, 0.6787], ["Y", 0.5631, 0.3043, 0.4867], ["Mg", 0.4239, 0.5359, 0.7102], ["O", 0.0095, 0.6594, 1.0], ["O", 0.9338, 0.0523, 0.4713], ["Mg", 0.719, 0.2807, 0.2115], ["Mg", 0.3629, 0.6771, 0.4518], ["Mg", 0.4411, 0.9434, 0.1457], ["Y", 0.3671, 0.9632, 0.4476], ["O", 0.7505, 0.2535, 0.5292], ["Y", 0.8303, 0.4347, 0.4724], ["Y", 0.4996, 0.2588, 0.7884], ["Mg", 0.0355, 0.2649, 0.3314], ["O", 0.2347, 0.5754, 0.3949], ["O", 0.9452, 0.3758, 0.0548], ["O", 0.6056, 0.211, 0.315], ["Mg", 0.0599, 0.0879, 0.8603], ["O", 0.1684, 0.9804, 0.3715], ["Mg", 0.7215, 0.1844, 0.9378], ["O", 0.416, 0.0574, 0.29], ["O", 0.8557, 0.8601, 0.1575], ["Mg", 0.6915, 0.8, 0.1221], ["Y", 0.4203, 0.4113, 0.031], ["O", 0.7628, 0.5438, 0.634], ["O", 0.0272, 0.7625, 0.3515], ["Mg", 0.0828, 0.3037, 0.6257], ["Mg", 0.8544, 0.7225, 0.3101], ["Mg", 0.9412, 0.513, 0.9475], ["Mg", 0.2906, 0.2458, 0.5337], ["O", 0.3172, 0.6351, 0.6154], ["O", 0.892, 0.5562, 0.3308], ["O", 0.694, 0.2484, 0.773], ["O", 0.5319, 0.6956, 0.4959], ["Mg", 0.8003, 0.9551, 0.5079], ["O", 0.1169, 0.1753, 0.0028], ["O", 0.2862, 0.0825, 0.5749], ["Mg", 0.9419, 0.1966, 0.0545], ["Mg", 0.1688, 0.6036, 0.9551], ["O", 0.6568, 0.7555, 0.9587], ["O", 0.5462, 0.5532, 0.0513], ["O", 0.3411, 0.8071, 0.3463], ["O", 0.0345, 0.5772, 0.5436], ["Mg", 0.8146, 0.1668, 0.4003], ["Mg", 0.7086, 0.4203, 0.7436], ["Y", 0.604, 0.5406, 0.2466], ["O", 0.5994, 0.9516, 0.4776], ["O", 0.6807, 0.7114, 0.2673], ["O", 0.2347, 0.3817, 0.645], ["O", 0.6436, 0.4691, 0.4263], ["Mg", 0.6081, 0.5592, 0.5666], ["O", 0.2246, 0.0226, 0.8384], ["Mg", 0.6026, 0.0376, 0.3169], ["O", 0.0987, 0.4637, 0.8815], ["Mg", 0.6468, 0.789, 0.4174], ["O", 0.4932, 0.183, 0.6095], ["O", 0.3737, 0.8742, 0.6391], ["Mg", 0.2794, 0.1441, 0.9482], ["O", 0.9977, 0.9158, 0.9029], ["O", 0.7103, 0.0094, 0.9483], ["O", 0.9301, 0.3754, 0.6449], ["Y", 0.2319, 0.8889, 0.9738], ["O", 0.781, 0.1786, 0.1002], ["Mg", 0.4358, 0.2319, 0.2671], ["O", 0.6219, 0.8592, 0.7414], ["O", 0.9154, 0.7034, 0.7289], ["Mg", 0.9849, 0.8162, 0.0544], ["O", 0.0857, 0.4129, 0.258], ["Mg", 0.0382, 0.7935, 0.7933], ["O", 0.1262, 0.8864, 0.1404], ["O", 0.4886, 0.0637, 0.8166], ["O", 0.585, 0.3213, 0.9611], ["O", 0.7785, 0.5118, 0.8771], ["O", 0.5411, 0.4215, 0.6586], ["Mg", 0.1995, 0.5307, 0.56], ["Mg", 0.178, 0.8197, 0.2992], ["Mg", 0.9042, 0.4371, 0.21], ["Mg", 0.6829, 0.454, 0.0028], ["O", 0.7987, 0.0153, 0.6758], ["Mg", 0.5752, 0.9219, 0.9072], ["O", 0.3777, 0.3114, 0.4112], ["O", 0.0933, 0.8465, 0.6307], ["Y", 0.132, 0.3581, 0.06], ["O", 0.8674, 0.3068, 0.3264], ["O", 0.4637, 0.4128, 0.2217], ["Y", 0.1039, 0.037, 0.559], ["Y", 0.4814, 0.6765, 0.9281], ["Mg", 0.2463, 0.7742, 0.6834], ["O", 0.7337, 0.4404, 0.1654], ["O", 0.3169, 0.0305, 0.0678], ["Mg", 0.9773, 0.7472, 0.5428], ["O", 0.2827, 0.2631, 0.1719], ["O", 0.334, 0.2889, 0.8949]]}, "run_times": ["r²SCAN and HSE06 on the channel's crystal in our DFT code (8 atoms): 26 s on 16 vCPUs (Intel Xeon).", "melt, quench and vibrations of the glass with PET-MAD, 6 runs (116 atoms): 1,567 to 2,259 s each on 4 vCPUs (AMD EPYC).", "r²SCAN relaxation of the glass in our DFT code, 6 runs (116 atoms): 139 to 597 s each on 16 vCPUs (AMD EPYC, Intel Xeon).", "levels of the glass in our DFT code, once with HSE06 and twice with dielectric-dependent PBE0, 6 runs (116 atoms): 293 to 658 s each on 16 vCPUs (AMD EPYC, Intel Xeon).", "melt and quench of the insulator on the channel with PET-MAD, 10 runs (233 atoms): 1,091 to 3,109 s each on 16 vCPUs (AMD EPYC, Intel Xeon).", "r²SCAN relaxation of the stack in our DFT code, 10 runs (233 atoms): 112 to 345 s each on 16 vCPUs (AMD EPYC, Intel Xeon)."]}